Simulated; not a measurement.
{"formula": "KPuIrO6", "space_group": "Imma", "property": "magnetic ground state among collinear orders", "method": {"name": "r²SCAN+U (U = 1 eV on Pu)", "program": "dft", "known_error": "Our tests don't give its error for the magnetic order of a compound of Np or Pu, and it can choose the wrong order, or give one to a crystal that really has none."}, "notes": ["The moments are spins alone, and a site's is that within a sphere whose radius is about 0.4 of its atom's shortest bond. That holds only a third to three quarters of a 4d or 5d ion's spin.", "A label such as O1 counts that element's sites, in the structure's order.", "The values with spin–orbit coupling rest on a further run, with no atom moved and the spins started along c. All the others leave it out. A small change in an actinide's spin doesn't show that the coupling matters little.", "The polarisation is averaged over about 0.1 eV.", "The moments on plutonium are the spins alone, without the orbital moment, which opposes the spin and is usually as large or larger. The real moments on plutonium, and their order, may be quite different, or they may vanish.", "The magnetic orders were compared without spin–orbit coupling, which is strong on Ir, and can change which is lowest."], "caution": "Some of these results are doubtful; see the notes after them.", "structure": {"cell": {"a": 7.194, "b": 7.816, "c": 10.484}, "sites": [["K", "4e", 0, 0.25, 0.5768], ["Pu", "4a", 0, 0, 0], ["Ir", "4c", 0.25, 0.25, 0.25], ["O", "4e", 0, 0.25, 0.3039], ["O", "4e", 0, 0.25, 0.9269], ["O", "16j", 0.2082, 0.0733, 0.1229]], "relaxed_in": "r²SCAN+U (U = 1 eV on Pu)", "starting_structure": "a calculated one from the Alexandria database"}, "values": {"magnetic_order": "ferrimagnetic", "kind_of_order_is_decided_in_this_method": true, "net_moment_μB_per_formula_unit": 0.72, "magnetisation_T": 0.057, "site_moments_μB": {"Pu": 2.32, "Ir": -0.57, "O1": -0.14, "O2": -0.19, "O3": -0.2}, "spin_polarisation_at_fermi_level_percent": 52, "with_spin_orbit": {"sizes_of_spin_moments_μB": {"Pu": 2.08, "Ir": 0.46, "O": 0.15}, "net_spin_moment_μB_per_formula_unit": 0.85}, "without_it_on_the_same_k_points": {"sizes_of_spin_moments_μB": {"Pu": 2.33, "Ir": 0.56, "O": 0.19}, "net_spin_moment_μB_per_formula_unit": 0.75}, "list_of_orders": [{"order": "the ground state's order (spins opposed in none of the Ir–Ir pairs at 3.60 Å, all of the Ir–Pu pairs at 3.73 Å, none of the Pu–Pu pairs at 3.91 Å and none at 6.36 Å)", "energy_meV_per_magnetic_atom": 0}, {"order": "spins opposed in half of the Ir–Ir pairs at 3.60 Å, 3/4 of the Ir–Pu pairs at 3.73 Å, half of the Pu–Pu pairs at 3.91 Å and half at 6.36 Å", "energy_meV_per_magnetic_atom": 42}, {"order": "spins opposed in all of the Ir–Ir pairs at 3.60 Å, half of the Ir–Pu pairs at 3.73 Å, all of the Pu–Pu pairs at 3.91 Å and all at 6.36 Å", "energy_meV_per_magnetic_atom": 50}]}, "ground_state": {"method": "r²SCAN+U", "program": "dft", "energy_above_hull_meV_per_atom": 129}, "notes_on_the_results": {"notes": ["By their coarse meshes of k-points, the list's energies can be several meV off.", "Spins are parallel out to 3.60 Å, and opposed in all of the Ir–Pu pairs at 3.73 Å and in none of the Pu–Pu pairs at 3.91 Å. The pairs that O bridges at over 140° are Ir–O–Ir at 3.60 Å (145°), all parallel.", "This is the lowest state found from 12 collinear starts. The list's distances and energies, per Pu or Ir atom, are from rougher runs with fewer k-points, on the structure relaxed from parallel spins. Some spins of a parallel start turned over by themselves, so there is no relaxed parallel state to compare with. The list leaves out further states, from +53 up.", "The electrons with a U may settle in several states, and this is the lowest that a search found in this cell.", "The crystal comes out as a metal with its U, which suits insulators: a U favours moments, and an order of charges or orbitals that would open a gap can be missed."]}}